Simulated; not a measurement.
{"formula": "CdInBr3", "space_group": "Pnma", "property": "band gap", "method": {"name": "HSE06, without phonons or spin–orbit coupling, but for the values that name the coupling", "program": "dft", "known_error": "In our tests on 31 oxides and halides of Zn, Cd, Ga, In, Ge, Sn or Sb, HSE06's gap was nearly always narrower than the measured one, by 0.55 eV on average."}, "notes": ["HSE06's band edges were sought on its k-mesh, at points where the ground state's bands lie at or near their edges, and where its own levels pointed to a narrower gap. So a place that symmetry doesn't fix is usually taken from those bands, and is only rough.", "Coordinates of k are in the reciprocal axes of the conventional cell."], "structure": {"cell": {"a": 9.42, "b": 4.086, "c": 15.302}, "sites": [["Cd", "4c", 0.167, 0.25, 0.0558], ["In", "4c", 0.4547, 0.25, 0.8236], ["Br", "4c", 0.0237, 0.25, 0.8941], ["Br", "4c", 0.1639, 0.25, 0.4932], ["Br", "4c", 0.2893, 0.25, 0.2148]], "relaxed_in": "r²SCAN+rVV10", "starting_structure": "a calculated one from the Materials Project"}, "values": {"band_gap_eV": 2.67, "gap_type": "indirect", "valence_top_at": "Γ", "conduction_bottom_at": "near k = (0, 0.48, 0)", "least_direct_gap_eV": 2.91, "least_direct_gap_at": "zone-boundary point k = (0, 0, 0.5)", "band_gap_with_spin_orbit_eV": 2.64}, "ground_state": {"method": "r²SCAN+rVV10", "program": "dft", "energy_above_hull_meV_per_atom": 0, "band_gap_eV": 2.27, "magnetic_order": "none"}, "notes_on_the_results": {"notes": ["The gap with spin–orbit coupling is HSE06's, less the 0.03 eV that the coupling takes from the gap in r²SCAN on this structure."]}, "run_times": {"this_property": ["HSE06 single point with band energies (20 atoms, 24 k-points, bands at 4 k-points): 43 s on 32 vCPUs (AMD EPYC).", "r²SCAN single point, 2 runs (20 atoms): 13 s (16 k-points) and 29 s (72 k-points) on 4 vCPUs (AMD EPYC).", "r²SCAN single point with band energies, 2 runs (20 atoms, 16 k-points): 13 s (bands at 20 k-points) and 17 s (bands at 45 k-points) on 16 vCPUs (AMD EPYC).", "r²SCAN single point with band energies (20 atoms, 16 k-points, bands at 14 k-points): 25 s on 4 vCPUs (AMD EPYC).", "r²SCAN+SOC single point with band energies (20 atoms, 16 k-points, with a search for the band edges over many further k-points): 21 s on 16 vCPUs (AMD EPYC).", "Together these used 41 vCPU-minutes.", "Of these, the runs added for a study of the band edges with spin–orbit coupling (methods run: r²SCAN, r²SCAN+SOC) used 18 vCPU-minutes.", "A calculation may also rest on runs that weren't added for it."]}}